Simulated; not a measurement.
{"formula": "CsRbTeSe", "space_group": "P3m1", "property": "refractive index and optical absorption", "method": {"name": "r²SCAN+rVV10 by independent particles, moved to HSE06's gap, without excitons, local fields, phonons or spin–orbit coupling", "program": "dft", "known_error": "In our tests on 54 crystals with direct gaps over 1.2 eV, it missed the refractive index measured below the gap by 3% on average, while Abbe numbers were about a quarter too high, and absorption near the edge was often only half the measured."}, "notes": ["Local fields, which are strong in a molecule or a molecular ion, would lower the index most along its bonds, and can halve the birefringence. If p, d or f levels of Te form a band edge, spin–orbit coupling mixes them, which can brighten a weak or forbidden transition, though not one that parity forbids, and can shrink the spread between polarisations.", "The onsets share the error of HSE06's gap. In our tests on 150 semiconductors to which it gave 1 to 4 eV, HSE06 missed the measured gap by 0.3 eV on average, and was up to about 1 eV too narrow in ionic ones.", "The remaining notes are on the crystal's structure and ground state.", "Without spin–orbit coupling, a narrow gap in r²SCAN+rVV10 of a compound of Sb, Te, Hg or Tl can be too wide as well as too narrow.", "With spin–orbit coupling a gap in r²SCAN+rVV10 is usually too narrow, so it needn't be nearer the real one than the gap without."], "caution": "Some of these results are doubtful; see the notes after them.", "structure": {"cell": {"a": 5.71, "c": 6.335}, "sites": [["Cs", "1a", 0, 0, 0], ["Rb", "1b", "1/3", "2/3", 0.4455], ["Te", "1c", "2/3", "1/3", 0.6779], ["Se", "1c", "2/3", "1/3", 0.2662]], "relaxed_in": "r²SCAN+rVV10", "starting_structure": "a calculated one from the Alexandria database"}, "values": {"refractive_index_at_long_wavelengths": 1.99, "electronic_permittivity": 3.96, "refractive_index_at_589_nm": 2.11, "refractive_index_at_589_nm_by_polarisation": {"across c": 1.91, "along c": 2.46}, "birefringence_at_long_wavelengths": 0.407, "birefringence_at_589_nm": 0.548, "abbe_number": null, "onset_of_direct_absorption_at_1_per_μm_eV": 3.37, "onset_above_band_gap_eV": 1.9, "onset_of_direct_absorption_at_10_per_μm_eV": 3.71, "direct_absorption_at_589_nm_per_μm": 0.66, "efficiency_of_an_ideal_solar_cell_0.5_μm_thick_by_direct_absorption_percent": 7.6}, "ground_state": {"method": "r²SCAN+rVV10", "program": "dft", "energy_above_hull_meV_per_atom": 37, "magnetic_order": "none"}, "notes_on_the_results": {"notes": ["Every transition is moved up by 0.59 eV, which makes the least direct gap 1.93 eV, as in HSE06. The band gap in HSE06 is 1.48 eV, and without phonons nothing is absorbed between the two.", "The transition across r²SCAN+rVV10's least direct gap, at A, is weak: its Kane energy 2|p|²/m is 0.11 eV, as a mean over polarisations (0.16 across c and 0.00 along c). That is summed over the 2 transitions within about 0.03 eV of the lowest. The first transition at that point whose mean Kane energy is 1 eV or more lies 1.79 eV higher.", "Direct absorption that is under 1 per μm, but can still matter in a thick piece, begins at the least direct gap of 1.93 eV.", "Some polarisation reaches 1 per μm at 2.09 eV, and each has done so by 2.52 eV. But they don't all reach it at once until 3.40 eV. By axis, it is first reached at 2.09 eV across c and 2.52 eV along c.", "Up to 9 eV, the mean ε₂, smoothed by 0.1 eV, has peaks of 7.2 at 4.1 eV and 6.6 at 6.2 eV.", "Light of 589 nm lies above the direct gap, so the index there is the real part of a complex one, which we haven't tested and which can change fast with the wavelength. The mean index rises by 0.0785 from 656 to 486 nm, for an Abbe number of 14.1, which doesn't count, since the crystal absorbs at or near those wavelengths.", "Sunlight (AM1.5G) offers 29.8 mA/cm² above the band gap of 1.48 eV, of which a film 500 nm thick on a mirror, with no reflection at its front, absorbs 7.2 by direct transitions. With only the radiative loss of a perfect absorber with that gap, a film's efficiency would be 7.6%. With so indirect a gap a real film also absorbs with a phonon's help, as silicon does, and could be far more efficient.", "Spin–orbit coupling, which is left out, narrows the least direct gap by 0.18 eV, and may move the onsets by as much. The absorption at 589 nm could then be much stronger."]}, "run_times": {"this_property": ["HSE06 single point with band energies (4 atoms, 5×5×5 k-mesh, bands at 6 k-points): 25 s on 16 vCPUs (Intel Xeon).", "r²SCAN+rVV10 single point with independent-particle optics (4 atoms, 180 k-points, 55 bands, k·p interpolation between the k-points): 89 s on 4 vCPUs (Intel Xeon).", "r²SCAN+rVV10 single point with independent-particle optics (4 atoms, 180 k-points, 1 k-point for the optics, 9 empty bands): 20 s on 4 vCPUs (Intel Xeon).", "Together these used 14 vCPU-minutes."]}}